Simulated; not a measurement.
{"formula": "NaEu(C2O4)(SO3)·3H2O", "space_group": "P-1", "property": "dielectric response", "method": {"name": "PBEsol+U (U = 8.8 eV on Eu) perturbation theory, at 0 K, in its magnetic order", "program": "dft", "known_error": "In our tests of PBEsol on magnetic insulators, nearly all with a U, the electronic permittivity was typically 17% above the measured one (17 crystals, whose mean errors ran from 5 to 40%), and the static one typically 15% off, mostly too high, and at worst by about 43% (19, many measured at room temperature), but no tested crystal was molecular or hydrogen-bonded."}, "notes": ["Harmonic stretches of bonds to H lie several per cent above the real ones.", "Any group that turns in the real crystal, and would add to the static permittivity, is held here in one orientation.", "The indices and the reflectance, at normal incidence, hold well below the gap and above the vibrations, and the polarisability is by Clausius and Mossotti's relation. A single permittivity is a mean over directions, and the single index and the reflectance follow from the mean electronic permittivity. The principal indices are listed lowest first, and the birefringence is their spread.", "Tensors have x along a and y in the plane of a and b, and a Born tensor is that of the atom at its site's listed position, with a row for each direction of the field. An element's sites are numbered in the structure's order.", "The listed frequencies are harmonic, at Γ and transverse, with each degenerate set given once. Stability away from Γ wasn't calculated.", "The remaining notes are on the crystal's structure and ground state.", "r²SCAN puts Eu's filled 4f levels too high, which narrows the gap of a compound of divalent Eu or closes it, and its volume can be 5% too small. It also binds trivalent Eu too weakly, by about 0.6 eV for each Eu atom beyond its usual error, in our test against measurement.", "Beside the open 4f shell of trivalent Ce, Eu or Yb, the gap in r²SCAN+rVV10 usually opens at the 4f levels, and was 4 to 8 times too narrow in our tests on five oxides.", "r²SCAN+rVV10 can choose the wrong magnetic order, or give one to a crystal that really has none."], "caution": "Some of these results are doubtful; see the notes after them.", "values": {"static_permittivity": 6.34, "electronic_permittivity": 2.76, "ionic_permittivity": 3.57, "refractive_index": 1.66, "principal_refractive_indices": [1.625, 1.664, 1.695], "birefringence": 0.07, "reflectance_below_the_gap": 0.062, "electronic_polarisability_Å3_per_formula_unit": 19.6, "static_permittivity_tensor": [[6.19, -0.2, 0.04], [-0.2, 6.56, 0.14], [0.04, 0.14, 6.26]], "electronic_permittivity_tensor": [[2.64, 0.01, 0.01], [0.01, 2.81, 0.05], [0.01, 0.05, 2.83]], "born_charges_e": [{"site": "Na", "mean": 1.11, "tensor": [[1.01, 0.06, 0.01], [0.01, 1.16, 0], [0, 0.01, 1.15]]}, {"site": "Eu", "mean": 4.03, "tensor": [[4.35, 0.14, 0.13], [-0.29, 3.74, 0.32], [0.02, 0.24, 4.0]]}, {"site": "H1", "mean": 0.61, "tensor": [[0.33, -0.05, 0.05], [-0.03, 0.43, 0.34], [0.13, 0.43, 1.05]]}, {"site": "H2", "mean": 0.49, "tensor": [[0.41, -0.05, -0.14], [0, 0.3, -0.09], [-0.15, -0.04, 0.75]]}, {"site": "H3", "mean": 0.55, "tensor": [[0.63, 0.27, 0.12], [0.38, 0.57, 0.2], [0.2, 0.24, 0.44]]}, {"site": "H4", "mean": 0.71, "tensor": [[0.3, -0.16, 0.09], [-0.06, 1.11, -0.64], [-0.02, -0.52, 0.71]]}, {"site": "H5", "mean": 0.6, "tensor": [[0.33, 0.17, -0.07], [0.18, 1.13, -0.11], [-0.12, -0.34, 0.35]]}, {"site": "H6", "mean": 0.59, "tensor": [[0.36, -0.13, 0.02], [-0.18, 0.92, -0.31], [0, -0.28, 0.49]]}, {"site": "C1", "mean": 1.58, "tensor": [[0.56, -0.3, -0.06], [-0.36, 2.92, 1.03], [-0.06, 0.83, 1.25]]}, {"site": "C2", "mean": 1.58, "tensor": [[0.64, 0.25, 0.29], [0.25, 0.91, 0.27], [0.51, 0.43, 3.18]]}, {"site": "S", "mean": 2.39, "tensor": [[3.14, -0.51, -0.4], [-0.03, 2.07, -0.6], [-0.35, -0.52, 1.95]]}, {"site": "O1", "mean": -1.02, "tensor": [[-0.85, 0.14, 0.04], [0.08, -0.88, -0.12], [-0.02, -0.24, -1.34]]}, {"site": "O2", "mean": -1.66, "tensor": [[-2.66, 0.8, 0.82], [0.13, -1.18, -0.39], [0.34, -0.45, -1.13]]}, {"site": "O3", "mean": -1.39, "tensor": [[-0.7, 0.23, 0.12], [0.22, -2.03, -1.06], [0.05, -0.55, -1.44]]}, {"site": "O4", "mean": -1.51, "tensor": [[-0.71, 0.38, -0.02], [0.47, -2.69, -0.02], [0.09, -0.41, -1.14]]}, {"site": "O5", "mean": -1.23, "tensor": [[-1.01, 0.1, -0.02], [-0.06, -1.39, -0.07], [-0.07, -0.11, -1.27]]}, {"site": "O6", "mean": -1.61, "tensor": [[-1.97, -0.01, -0.68], [0.38, -1.33, 0.71], [-0.48, 0.33, -1.53]]}, {"site": "O7", "mean": -1.82, "tensor": [[-1.93, -0.78, 0.06], [-0.65, -2.09, 0.68], [0.47, 1.14, -1.45]]}, {"site": "O8", "mean": -1.48, "tensor": [[-0.65, -0.2, -0.17], [-0.24, -1.16, -0.12], [-0.14, 0.15, -2.64]]}, {"site": "O9", "mean": -1.08, "tensor": [[-0.85, -0.05, 0.05], [0, -1.5, 0.2], [0.15, 0.34, -0.9]]}, {"site": "O10", "mean": -1.41, "tensor": [[-0.74, -0.26, -0.26], [-0.2, -1.0, -0.25], [-0.54, -0.68, -2.49]]}], "infrared_active_frequencies_cm-1": [62, 98, 107, 118, 121, 131, 133, 144, 150, 160, 165, 174, 185, 195, 198, 201, 205, 221, 224, 235, 238, 251, 253, 268, 284, 318, 402, 414, 421, 458, 466, 511, 541, 576, 603, 628, 642, 713, 753, 756, 796, 808, 846, 886, 897, 943, 1002, 1334, 1337, 1529, 1572, 1619, 1630, 1664, 3067, 3210, 3280, 3354, 3460, 3532], "permittivity_that_each_adds": [0.02, 0.11, 0.03, 0.04, 0.17, 0.05, 0.04, 0.03, 0.22, 0.05, 0.23, 0.07, 0.24, 0.17, 0.07, 0.26, 0.05, 0.26, 0.05, 0.12, 0.06, 0.07, 0.03, 0.18, 0.07, 0.01, 0.02, 0.0, 0.02, 0.03, 0.04, 0.01, 0.12, 0.05, 0.04, 0.06, 0.08, 0.0, 0.01, 0.0, 0.0, 0.03, 0.08, 0.02, 0.08, 0.02, 0.01, 0.01, 0.0, 0.01, 0.01, 0.01, 0.05, 0.02, 0.02, 0.01, 0.0, 0.01, 0.01, 0.01], "other_optical_frequencies_cm-1": [65, 92, 112, 113, 124, 127, 129, 142, 146, 154, 161, 162, 173, 181, 187, 194, 200, 211, 218, 229, 241, 246, 251, 255, 274, 284, 320, 435, 499, 505, 519, 551, 576, 587, 600, 610, 627, 666, 670, 773, 796, 822, 829, 854, 879, 899, 904, 910, 947, 1010, 1450, 1456, 1535, 1587, 1607, 1621, 1635, 3082, 3208, 3282, 3365, 3462, 3534], "highest_polar_longitudinal_frequency_cm-1": 3544}, "structure": {"cell": {"a": 6.279, "b": 8.388, "c": 9.484, "alpha": 89.16, "beta": 72.04, "gamma": 69.47}, "sites": [["Na", "2i", 0.2387, 0.4653, 0.0651], ["Eu", "2i", 0.3748, 0.1283, 0.3378], ["H", "2i", 0.0425, 0.2078, 0.9594], ["H", "2i", 0.1152, 0.7162, 0.8754], ["H", "2i", 0.0734, 0.0287, 0.7517], ["H", "2i", 0.1568, 0.1806, 0.7154], ["H", "2i", 0.4254, 0.6925, 0.1959], ["H", "2i", 0.4946, 0.4926, 0.7515], ["C", "2i", 0.0047, 0.4702, 0.5766], ["C", "2i", 0.4709, 0.9197, 0.0232], ["S", "2i", 0.2617, 0.7678, 0.55], ["O", "2i", 0.0028, 0.6977, 0.9648], ["O", "2i", 0.0054, 0.8847, 0.6348], ["O", "2i", 0.11, 0.42, 0.3129], ["O", "2i", 0.1284, 0.3157, 0.577], ["O", "2i", 0.1712, 0.0848, 0.778], ["O", "2i", 0.3746, 0.7029, 0.6727], ["O", "2i", 0.3888, 0.8929, 0.4837], ["O", "2i", 0.4055, 0.9065, 0.1604], ["O", "2i", 0.4711, 0.5711, 0.1667], ["O", "2i", 0.4935, 0.8152, 0.9215]], "relaxed_in": "r²SCAN+rVV10", "starting_structure": "a measured one from the Crystallography Open Database"}, "ground_state": {"method": "r²SCAN+rVV10", "program": "dft", "energy_above_hull_meV_per_atom": 64, "magnetic_order": "ferromagnetic", "kind_of_order_is_decided_in_this_method": false}, "notes_on_the_results": {"notes": ["In r²SCAN+rVV10 the gap is under 0.3 eV, so the crystal was relaxed again in PBEsol+U, with a U of 8.8 eV on Eu. These results are for that crystal, and the structure that is given is the one from which it began. The new cell is 0.5% larger, and its gap on the k-mesh is 2.00 eV.", "Of the 3.57 that the ions add to the mean permittivity, 0.26 comes from the vibration at 221 cm⁻¹ (kinetic energy 62% O and 17% Eu). The lowest vibration that adds 0.1 or more is at 98 cm⁻¹ (51% O and 27% Na), and adds 0.11. The polar vibrations' mean frequency, weighted by what each adds and taken over inverse squares, is 194 cm⁻¹. That leaves out those under 98 cm⁻¹, which together add only 0.02.", "The lowest optical vibration's kinetic energy is 47% O and 37% Na, and the highest one's 94% H.", "The structure's symmetry forbids piezoelectricity.", "The remaining notes are on the crystal's structure and ground state.", "Its Eu has a moment of about 6 μB, which marks it as trivalent, or nearly so. The real trivalent ion has no moment in its ground state, since its orbital moment, which is left out here, cancels its spin. r²SCAN+rVV10 also puts its one empty majority-spin 4f level at or just above the Fermi level, which closes any real gap or makes it far too narrow.", "The magnetic order is undecided, since the lowest states are too close to rank with confidence."]}, "run_times": {"this_property": ["PBEsol+U single point, 3 runs (42 atoms, spin-polarised): from 9 s (24 k-points) to 52 s (96 k-points) on 16 vCPUs, summing to 91 s.", "PBEsol+U search for the lowest filling of the orbitals (42 atoms, 8 k-points, spin-polarised, light settings): 2.8 min on 4 vCPUs (Intel Xeon).", "PBEsol+U relaxation (42 atoms, 24 k-points, spin-polarised, 8 steps): 58 s on 16 vCPUs (Intel Xeon).", "PBEsol+U single point with band energies, 2 runs (42 atoms, 96 k-points, spin-polarised): 98 s (bands at 118 k-points) and 2.2 min (bands at 53 k-points) on 16 vCPUs (Intel Xeon).", "PBEsol+U DFPT Γ-point phonons, permittivity and Born charges with their ground state (42 atoms, 48 k-points, 192-point k-mesh for the field's response in a reduced basis, spin-polarised): 66 min on 32 vCPUs (AMD EPYC).", "Together these used 37 vCPU-hours."]}}